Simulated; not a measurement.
{"formula": "Eu3Cu2Zn2P4", "space_group": "P-3m1", "property": "Bader charges", "method": {"name": "r²SCAN, with Bader's analysis of the density", "program": "our DFT code", "known_error": "In our tests on over 100 crystals, our DFT code's and VASP's mean charges of an element differed by 0.01 e in the median, and by about 0.3 e at most, in perchlorates, where our DFT code's match a calculation with all the electrons."}, "notes": ["A Bader charge is not an oxidation state: in a salt it's usually smaller, and in an alloy it also counts how the atoms share the space.", "Our own script averages the atoms' charges, and gives any maximum of the density on a bond between two like atoms of a non-metal or metalloid to those atoms.", "Electrons between the atoms, as in an electride, count as an atom's unless the density has a maximum there.", "The remaining notes are on the crystal's structure and ground state.", "r²SCAN puts Eu's filled 4f levels too high, which narrows the gap of a compound of divalent Eu or closes it, and its volume can be 5% too small.", "r²SCAN can choose the wrong magnetic order in a metal."], "caution": "The crystal's structure or ground state is in some doubt; see the notes after the results.", "structure": {"cell": {"a": 4.045, "c": 15.14}, "sites": [["Eu", "1a", 0, 0, 0], ["Eu", "2c", 0, 0, 0.2715], ["Cu", "2d", "1/3", "2/3", 0.1361], ["Zn", "2d", "1/3", "2/3", 0.5608], ["P", "2d", "1/3", "2/3", 0.3947], ["P", "2d", "1/3", "2/3", 0.8637]], "relaxed_in": "r²SCAN", "starting_structure": "a measured one from the Crystallography Open Database"}, "values": {"mean_charges_e": {"Eu": 1.38, "Cu": -0.1, "Zn": 0.61, "P": -1.29}, "mean_basin_volumes_Å3": {"Eu": 19.2, "Cu": 15.4, "Zn": 14.1, "P": 24.5}}, "ground_state": {"method": "r²SCAN", "program": "our DFT code", "energy_above_hull_meV_per_atom": 0, "magnetic_order": "ferromagnetic", "kind_of_order_is_decided_in_this_method": false}, "repeats": [{"of": "Bader's analysis", "report": ["The program critic2 divided VASP's r²SCAN density of our DFT code's structure among the atoms by Bader's method.", "Bader charges, in e, as each element's mean: Eu +1.38, Cu −0.11, Zn +0.60 and P −1.28."]}], "notes_on_the_results": {"notes": ["The remaining notes are on the crystal's structure and ground state.", "Its volume ends 5% smaller than in the measured structure from which it began, which is beyond the usual error.", "The magnetic order is undecided, since the lowest states are too close to rank with confidence."]}, "run_times": {"this_property": ["Our DFT code, r²SCAN single point with Bader charges (11 atoms, 576 k-points, spin-polarised): 36 s on 16 vCPUs (AMD EPYC)."]}}